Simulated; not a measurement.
{"formula": "MgGa12", "space_group": "Im-3", "property": "orbital make-up of the electronic states", "method": {"name": "r²SCAN, with Löwdin's projections of the states", "program": "our DFT code", "known_error": "In our tests on 61 crystals, our DFT code and VASP agreed within 0.05 eV on a centre and 1 point on a share nine times in ten, but another choice of orbitals often changes a share by 10 to 60% of itself, and typically moves a centre by 0.1 eV, or by 0.3 for an early metal's d and 0.7 for a metal's p."}, "notes": ["Our DFT code projects the states on free atoms' orbitals, made orthogonal by Löwdin's method, and our own script averages over energy, so counts and shares are approximate.", "A shell's centre is the mean energy of the middle 80% of its filled states, over all its element's atoms, and its marks are the means around their 10% and 90% points. Its count includes its share of the bonds, so a formally empty shell has one too.", "Energies are from the Fermi level, and states are counted down to −17 eV. A shell may have gaps between its marks, so its centre is a mean and needn't be a level. Weight in a distant band can pull a mark far out, and the centre too.", "Densities of states are of both spins, and are converged to about 5%, except beside narrow peaks and in dips. Those at the Fermi level are averaged over about 0.1 eV, so beside a steep edge they take in its tail.", "The rest of the states lies in shells that aren't named, such as most elements' outer s, or in no orbital, as between the atoms. Most metals' empty p shells aren't projected on, so their neighbours' counts and shares take in part of that weight."], "structure": {"cell": {"a": 7.781}, "sites": [["Mg", "2a", 0, 0, 0], ["Ga", "24g", 0, 0.2014, 0.3091]], "relaxed_in": "r²SCAN", "starting_structure": "a calculated one, made by putting other elements into a structure from the Materials Project or the Crystallography Open Database and relaxing it with the learned potential PET-OMat"}, "values": {"filled_shells": {"Ga 4s": {"electrons_per_atom": 1.2, "centre_eV": -5.5, "lower_mark_eV": -10.0, "upper_mark_eV": -1.2}, "Ga 4p": {"electrons_per_atom": 1.9, "centre_eV": -4.13, "lower_mark_eV": -9.2, "upper_mark_eV": -0.7}}, "states_at_the_fermi_level_per_eV_per_atom": 0.3, "mean_states_per_eV_per_atom_in_ranges_from_the_fermi_level": {"−1.5 to 0 eV": 0.37, "−0.3 to 0 eV": 0.38, "0 to 0.3 eV": 0.36, "0 to 1.5 eV": 0.36}, "shares_at_the_fermi_level_percent": {"Ga 4p": 71, "Ga 4s": 26, "the rest": 4}, "states_at_the_fermi_level_per_eV_per_atom_of_its_element": {"Ga 4s": 0.084, "Ga 4p": 0.23}}, "ground_state": {"method": "r²SCAN", "program": "our DFT code", "energy_above_hull_meV_per_atom": 107, "magnetic_order": "none"}, "notes_on_the_results": {"notes": ["Within 1.5 eV of the Fermi level the density of states, per eV and atom and averaged over about 0.1 eV, is highest (0.41) at −1.30 eV. Within 1.5 eV of the Fermi level it is lowest (0.30) at the Fermi level."]}, "run_times": {"this_property": ["Our DFT code, r²SCAN single point with density of states (13 atoms, 7×7×7 k-mesh, 12×12×12 k-mesh for the density of states): 12 s on 16 vCPUs (AMD EPYC)."]}}